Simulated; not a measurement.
{"formula": "Ba2GaSe4", "space_group": "P2_1/m", "property": "orbital make-up of the electronic states", "method": {"name": "r²SCAN+rVV10, with Löwdin's projections of the states", "program": "our DFT code", "known_error": "In our tests on 61 crystals, our DFT code and VASP agreed within 0.05 eV on a centre and 1 point on a share nine times in ten, but another choice of orbitals often changes a share by 10 to 60% of itself, and typically moves a centre by 0.1 eV, or by 0.3 for an early metal's d and 0.7 for a metal's p."}, "notes": ["Our DFT code projects the states on free atoms' orbitals, made orthogonal by Löwdin's method, and our own script averages over energy, so counts and shares are approximate.", "A shell's centre is the mean energy of the middle 80% of its filled states, over all its element's atoms, and its marks are the means around their 10% and 90% points. Its count includes its share of the bonds, so a formally empty shell has one too.", "Energies are from the Fermi level, and states are counted down to −17 eV. A shell may have gaps between its marks, so its centre is a mean and needn't be a level. Weight in a distant band can pull a mark far out, and the centre too.", "Densities of states are of both spins, and are converged to about 5%, except beside narrow peaks and in dips. Those at the Fermi level are averaged over about 0.1 eV, so beside a steep edge they take in its tail.", "The rest of the states lies in shells that aren't named, such as most elements' outer s, or in no orbital, as between the atoms. Most metals' empty p shells aren't projected on, so their neighbours' counts and shares take in part of that weight.", "The empty d shell of Ba is projected on for the shares, and not for the counts.", "The d shell of Ba is wide enough to take in part of the neighbours' states, so its weight at the Fermi level can be too high.", "These states are calculated without spin–orbit coupling, which would split Ba 5p and Se 4p."], "caution": "The crystal's structure or ground state is in some doubt; see the notes after the results.", "values": {"filled_shells": {"Ba 5p": {"electrons_per_atom": 6.0, "centre_eV": -12.65, "lower_mark_eV": -13.4, "upper_mark_eV": -11.7}, "Ga 4s": {"electrons_per_atom": 1.0, "centre_eV": -7.54, "lower_mark_eV": -13.7, "upper_mark_eV": -5.4}, "Ga 4p": {"electrons_per_atom": 1.9, "centre_eV": null, "lower_mark_eV": null, "upper_mark_eV": -2.3}, "Se 4p": {"electrons_per_atom": 4.9, "centre_eV": -2.09, "lower_mark_eV": -4.4, "upper_mark_eV": -0.9}}, "states_at_the_fermi_level_per_eV_per_atom": 0.074, "mean_states_per_eV_per_atom_in_ranges_from_the_fermi_level": {"−1.5 to 0 eV": 0.68, "−0.3 to 0 eV": 0.082, "0 to 0.3 eV": 0.075, "0 to 1.5 eV": 0.095}, "shares_at_the_fermi_level_percent": {"Se 4p": 86, "Ba 5d": 4, "Ga 4p": 2, "Ga 4s": 1, "the rest": 6}, "states_at_the_fermi_level_per_eV_per_atom_of_its_element": {"Ba 5d": 0.01, "Ga 4s": 0.005, "Ga 4p": 0.013, "Se 4p": 0.11}}, "structure": {"cell": {"a": 7.438, "b": 6.273, "c": 9.374, "beta": 107.97}, "sites": [["Ba", "2e", 0.2127, 0.25, 0.4276], ["Ba", "2e", 0.2699, 0.25, 0.9457], ["Ga", "2e", 0.7471, 0.25, 0.8061], ["Se", "2e", 0.8895, 0.25, 0.069], ["Se", "2e", 0.9258, 0.25, 0.6344], ["Se", "4f", 0.5077, 0.013, 0.269]], "relaxed_in": "r²SCAN+rVV10", "starting_structure": "a calculated one from the Alexandria database"}, "ground_state": {"method": "r²SCAN+rVV10", "program": "our DFT code", "energy_above_hull_meV_per_atom": 35, "magnetic_order": "none"}, "notes_on_the_results": {"notes": ["Part of Ga 4p lies far down, among the s bands, which pull its lower mark down to −13.2 eV, and can pull its centre too, which comes out at −6.03 eV, so neither is given as a value.", "Within 1.5 eV of the Fermi level the density of states, per eV and atom and averaged over about 0.1 eV, is highest (1.43) at the lower end of that range. Within 1.5 eV of the Fermi level it is lowest (0.004) at the upper end of that range.", "The remaining notes are on the crystal's structure and ground state.", "The crystal lies 35 meV per atom above another structure of this formula, one from the Materials Project in space group P2_1/c."]}, "run_times": {"this_property": ["Our DFT code, r²SCAN+rVV10 single point with density of states, 2 runs (14 atoms, 120 k-points, 880-point k-mesh for the density of states): 71 to 79 s each on 16 vCPUs (AMD EPYC).", "Of these, the runs added for the analysis of the shells (methods run: r²SCAN+rVV10) used 19 vCPU-minutes.", "Of these, the runs added for the analysis of the Fermi level (methods run: r²SCAN+rVV10) used 21 vCPU-minutes.", "A calculation may also rest on runs that weren't added for it."]}}